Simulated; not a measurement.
{"formula": "Zn4TeSe3", "space_group": "P-43m", "property": "band gap", "method": {"name": "HSE06, without phonons or spin–orbit coupling, but for the values that name the coupling", "program": "dft", "known_error": "In our tests on 150 semiconductors to which it gave 1 to 4 eV, HSE06 missed the measured gap by 0.3 eV on average, and was up to about 1 eV too narrow in ionic ones."}, "notes": ["The change that spin–orbit coupling makes to the gap is from HSE06 made self-consistent with it.", "In our tests on 16 gaps under 4 eV, HSE06 with the coupling was 0.2 eV narrower than measured on average, and it can be 1 eV narrower in an ionic crystal."], "structure": {"cell": {"a": 5.754}, "sites": [["Zn", "4e", 0.2591, 0.2591, 0.2591], ["Te", "1a", 0, 0, 0], ["Se", "3c", 0, 0.5, 0.5]], "relaxed_in": "r²SCAN+rVV10", "starting_structure": "an ordered model of a disordered alloy, made by putting other elements into a structure from the Materials Project or the Crystallography Open Database and relaxing it with the learned potential PET-OMat"}, "values": {"band_gap_eV": 2.13, "gap_type": "direct", "valence_top_at": "Γ", "conduction_bottom_at": "Γ", "least_direct_gap_eV": 2.13, "band_gap_with_spin_orbit_eV": 1.93, "least_direct_gap_with_spin_orbit_eV": 1.93}, "ground_state": {"method": "r²SCAN+rVV10", "program": "dft", "energy_above_hull_meV_per_atom": 20, "band_gap_eV": 1.57, "band_gap_with_spin_orbit_eV": 1.4, "magnetic_order": "none"}, "run_times": {"this_property": ["HSE06 single point, 2 runs (8 atoms): 7 s (3×3×3 k-mesh) and 13 s (54 k-points) on 16 vCPUs (AMD EPYC).", "HSE06+SOC single point (8 atoms, 3×3×3 k-mesh): 36 s on 16 vCPUs (AMD EPYC).", "Together these used 15 vCPU-minutes."]}}